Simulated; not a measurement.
{"series": "On bare rutile SnO₂(110), one Sn atom takes one OCH₃ after another", "what_changes": "their number", "about": "These values are gathered from the members' own records, and the series may have further members that aren't given here. A pair of members is compared in the methods that have both. The methods disagree on it if two put it in opposite orders, each by more than any stated margin, and it's otherwise too close to tell if one is within that margin. Signs are counted likewise. A percentage is null where the mean size is within the margin. Agreement between methods doesn't show that they're right.", "quantities": [{"quantity": "the energy to take up the last ligand from its acid, in eV", "methods_and_checks": ["A model of a step in thermal atomic layer etching. Materials and reagents are varied systematically, so this pair needn't be a known or workable etch. Each value is the energy of its equation's right side less the left, so a large positive one is a very unfavourable step. What isn't in square brackets is a gas. Each gas is the one written molecule, though some would condense or form dimers, as those of Al and Ga do strongly. Plane-wave PAW DFT, with no zero-point terms. Learned potentials proposed the structures, r²SCAN+rVV10 converged them, and any other method is a single point on those. RPBE has no dispersion term, so can put a state that dispersion binds, as it does a large adsorbed molecule, far too high. This sort missed our check against whether acetylacetone etches oxide powders continuously, a little or not at all, which tests only an order. Over 9 cases, the energy of an atom's whole removal from one flat face in r²SCAN+rVV10 put 7 of 20 like pairs (35%) in the measured order, where the mark was 75% and chance gives 50%. So these energies alone don't tell which oxides an acid etches. No other acid was tested. Split afterwards, 4 of 6 pairs of one valence were right, but only 3 of the other 14. The likely reason is that these energies lack the entropy of the gas that is used up, and so favour a metal that takes more ligands. With two or more ligands on the atom, one search alone can miss a far lower form. "], "members": [{"member": "1", "note": "[surface] + CH₃OH → [Sn with 1 OCH₃, 1 H]. Its own record lists a doubt.", "r²SCAN+rVV10": -2.07, "HSE06-D3(BJ)": -2.0, "rev-vdW-DF2": -1.76, "RPBE": -0.99, "ωB97M-V": -2.11}, {"member": "2", "note": "[Sn with 1 OCH₃, 1 H] + CH₃OH → [Sn with 2 OCH₃, 2 H]. With 2 OCH₃, 1 of the surface's own O has changed site. That state's energy includes this, on which the methods can differ much. By a learned potential, the surface with 2 OCH₃ on its Sn atom and 2 H on its O atoms is metastable by about 1.6 eV. Its own record lists a doubt.", "r²SCAN+rVV10": -0.16, "HSE06-D3(BJ)": -0.03, "rev-vdW-DF2": 0.09, "ωB97M-V": -0.18}, {"member": "3", "note": "[Sn with 2 OCH₃, 2 H] + CH₃OH → [Sn with 3 OCH₃, 3 H]. With 2 OCH₃, 1 of the surface's own O has changed site. That state's energy includes this, on which the methods can differ much. With 3 OCH₃, the Sn atom has moved 5.7 Å from its site, and is already partly removed. By a learned potential, the surface with 2 OCH₃ on its Sn atom and 2 H on its O atoms is metastable by about 1.6 eV. Its own record lists a doubt.", "r²SCAN+rVV10": -1.73, "HSE06-D3(BJ)": -1.62, "ωB97M-V": -1.8}, {"member": "4", "note": "[Sn with 3 OCH₃, 3 H] + CH₃OH → [Sn with 4 OCH₃, 4 H]. With 3 OCH₃, the Sn atom has moved 5.7 Å from its site, and is already partly removed. With 4 OCH₃, 1 of the surface's own O has changed site. That state's energy includes this, on which the methods can differ much. With 4 OCH₃, the Sn atom has moved 5.7 Å from its site, and is already partly removed. By a learned potential, the surface with 4 OCH₃ on its Sn atom and 4 H on its O atoms is metastable by about 2.5 eV. Its own record lists a doubt.", "r²SCAN+rVV10": -0.52, "HSE06-D3(BJ)": -0.42, "rev-vdW-DF2": -0.33, "RPBE": 0.55, "ωB97M-V": -0.5}]}]}